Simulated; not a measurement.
{"formula": "Ba2Sr3LaTe6", "space_group": "C2/m", "property": "plasma frequency and Fermi velocity", "method": {"name": "r²SCAN+rVV10", "program": "The DFT code and BoltzTraP2 26.3.1", "known_error": "In our tests on 28 metals, its plasma frequencies missed the measured ones by 13% in the median and were mostly too high, most of all in the magnets Fe and FeSn, at 1.7 and 2.6 times the measured."}, "notes": ["BoltzTraP2 interpolated the bands from 384 irreducible k-points. The sums over the Fermi surface are at 300 K, without spin–orbit coupling. The plasma frequency is Drude's, unscreened. All electrons are taken to have one mean free path λ, which isn't calculated. Correlations that make electrons heavier are left out."], "values": {"plasma_frequency_eV": 2.14, "rms_fermi_velocity_1e5_m_per_s": 5.1, "resistivity_times_mean_free_path_1e-16_ohm_m2": 56.0, "lowest_plasma_frequency_eV": 1.85, "highest_plasma_frequency_eV": 2.34, "resistivity_times_mean_free_path_along_best_axis_1e-16_ohm_m2": 48.3, "resistivity_times_mean_free_path_along_worst_axis_1e-16_ohm_m2": 74.8}, "structure": {"cell": {"a": 20.732, "b": 4.74, "c": 9.562, "beta": 103.12}, "sites": [["Ba", "4i", 0.3339, 0, 0.1657], ["Sr", "2a", 0, 0, 0], ["Sr", "4i", 0.3319, 0, 0.6653], ["La", "2c", 0, 0, 0.5], ["Te", "4i", 0.1632, 0, 0.5727], ["Te", "4i", 0.1632, 0, 0.0927], ["Te", "4i", 0.4964, 0, 0.7408]], "relaxed_in": "r²SCAN+rVV10", "starting_structure": "a calculated one from the Alexandria database"}, "ground_state": {"method": "r²SCAN+rVV10", "program": "dft", "energy_above_hull_meV_per_atom": 34, "magnetic_order": "none"}, "notes_on_the_results": {"notes": ["The plasma frequency is 2.34 eV along b, 2.21 at 6° from the normal to the ab plane and 1.85 at 6° from a, with a root mean square of 2.14. On their own k-mesh, these sums have 0.26 states per eV and atom at the Fermi level.", "The resistivity times λ is 48.3 × 10⁻¹⁶ Ω m² along b, 51.2 at 6° from c and 74.8 at 6° from the normal to the bc plane, with a harmonic mean of 56.0.", "The remaining notes are on the crystal's structure and ground state.", "The ground state's Fermi level lies about 0.6 eV above a gap of about 1.7 eV, with 1 electron between them for every 12 atoms."]}, "run_times": {"this_property": ["r²SCAN+rVV10 single point with band energies, 5 runs (12 atoms, 108 k-points): from 17 s (bands at 58 k-points) to 70 s (bands at 320 k-points) on 16 vCPUs, summing to 3.4 min.", "BoltzTraP2, band interpolation and Boltzmann transport, 3 runs (12 atoms, 3 bands): from 3 s (58 irreducible k-points) to 3 s (384 irreducible k-points) on 4 vCPUs (AMD EPYC), summing to 9 s.", "Together these used 54 vCPU-minutes."]}}